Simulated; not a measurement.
{"formula": "GeVO4", "space_group": "Cmmm", "property": "surface energy and band edges", "of": {"face": "(0 1 0)", "termination": "O, with GeVO2 at 1.23 Å beneath it as cut"}, "method": {"name": "r²SCAN+U (U = 1 eV on V) on a slab, with HSE06 for the band edges that are marked so", "program": "dft"}, "notes": ["The cut breaks 10.9 V–O (1.91 Å) bonds per nm², for the two new faces together.", "In the slab's middle, the orbitals that have a U started from the crystal's own filling. Near its faces they went on from a thinner slab's, which had started from that too. The free atoms were slightly shaken. The outer ions' other fillings weren't searched, and one may lie lower.", "The slab is bare and stoichiometric. A learned potential (PET-OMat) chose its cut and starting positions, from which r²SCAN+U relaxed it, with its middle held.", "The remaining notes are on the crystal's structure and ground state.", "r²SCAN+U can choose the wrong magnetic order, or give one to a crystal that really has none.", "A U can give moments to a compound with one d electron that really has none, as it does the metal SrVO₃, and VO₂, whose ions really pair."], "caution": "Some of these results are doubtful; see the notes after them.", "values": {"surface_energy_J_per_m2": null, "ionisation_energy_eV": null, "electron_affinity_eV": null}, "structure": {"cell": {"a": 6.269, "b": 6.276, "c": 2.913}, "sites": [["Ge", "2a", 0, 0, 0], ["V", "2c", 0.5, 0, 0.5], ["O", "4g", 0.2986, 0, 0], ["O", "4j", 0, 0.1958, 0.5]], "relaxed_in": "r²SCAN+U (U = 1 eV on V)", "starting_structure": "a calculated one from the Open Quantum Materials Database", "slab": {"atoms": 72, "thickness_A": 18.8, "surface_cell": {"a": 5.83, "b": 6.27, "gamma": 90.0}}}, "ground_state": {"method": "r²SCAN+U", "program": "dft", "energy_above_hull_meV_per_atom": 6, "magnetic_order": "antiferromagnetic"}, "notes_on_the_results": {"notes": ["The slab, or the cell that it's set against, may not have kept the crystal's state of spins and orbitals. So its figures are unreliable, and none is given as a value."], "on_the_method": {"known_error": "None applies, since it gives no value."}}, "run_times": {"this_property": ["The learned potential PET-OMat, first guess at the structure, which DFT may not use (12 atoms): 8 s on 4 vCPUs (Intel Xeon).", "The learned potential PET-OMat, screening and relaxations of candidate slabs, 3 runs (at most 96 atoms): from 63 s (1 face) to 5.0 min (13 faces) on 16 vCPUs (AMD EPYC), summing to 8.0 min.", "r²SCAN+U relaxation in a fixed cell, 10 runs (spin-polarised): from 14 s (12 atoms, 128 k-points, 5 steps) to 3.7 min (72 atoms, 16 k-points, cell with vacuum, 8 steps) on 16 vCPUs (AMD EPYC), summing to 16 min.", "r²SCAN+U single point, 5 runs (12 atoms, spin-polarised): from 6 s (128 k-points) to 26 s (288 k-points) on 4 vCPUs (AMD EPYC), summing to 68 s.", "r²SCAN+U single point, 10 runs (spin-polarised, cell with vacuum): from 20 s (48 atoms, 6 k-points) to 2.5 min (60 atoms, 36 k-points) on 16 vCPUs (AMD EPYC), summing to 12 min.", "r²SCAN+U single point with band energies, 3 runs (spin-polarised, cell with vacuum): from 3.4 min (72 atoms, 16 k-points, bands at 29 k-points) to 5.2 min (72 atoms, 25 k-points, bands at 29 k-points) on 16 vCPUs (AMD EPYC), summing to 12 min.", "r²SCAN+U single point with band energies (12 atoms, 4×4×4 k-mesh, bands at 1 k-point, spin-polarised): 9 s on 4 vCPUs (AMD EPYC).", "HSE06 single point with band energies (12 atoms, 4×4×4 k-mesh, bands at 3 k-points, spin-polarised): 22 s on 16 vCPUs (AMD EPYC).", "HSE06 single point, 3 runs (spin-polarised, cell with vacuum): from 29 min (48 atoms, 6 k-points) to 62 min (48 atoms, 9 k-points) on 16 vCPUs (AMD EPYC), summing to 2.1 h.", "Together these used 46 vCPU-hours.", "These runs were for 3 cuts of its faces together."]}}